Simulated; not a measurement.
{"formula": "SrWO4", "space_group": "I4_1/a", "property": "the optical frequencies, with the atoms that move in each", "method": {"name": "lattice dynamics at Γ, starting from the crystal as relaxed in HSEsol", "program": "our DFT code", "run_in": "HSEsol", "as_run": ["Our DFT code calculated the vibrations at Γ by perturbation theory in HSEsol, for the relaxed crystal. The force constants come from a coarser k-mesh than usual, and are corrected by the change that r²SCAN shows between the two."], "in_general": "The harmonic frequencies at the zone centre of the primitive cell are calculated in the ground state's own method and magnetic order, for a metal or an insulator. They leave out the longitudinal shift, anharmonicity and the rest of the zone, so they can't show that a crystal is stable. Against 15 or more crystals' measurements, r²SCAN's and HSE06's highest frequency was typically 2 or 3% off, more if soft. Our DFT code gives the force constants, or VASP the forces on displaced atoms, from which our own scripts take them. The scripts impose the crystal's symmetry and the acoustic sum rule, and find the modes."}, "notes": ["Our DFT code calculated the vibrations at Γ by perturbation theory in HSEsol, for the relaxed crystal. The force constants come from a coarser k-mesh than usual, and are corrected by the change that r²SCAN shows between the two."], "structure": {"origin_choice": 2, "cell": {"a": 5.387, "c": 11.773}, "sites": [["Sr", "4a", 0, 0.25, 0.125], ["W", "4b", 0, 0.25, 0.625], ["O", "16f", 0.143, 0.016, 0.7082]], "relaxed_in": "HSEsol", "starting_structure": "a calculated one from the Materials Project"}, "values": {"lowest_optical_vibration_at_Γ_in_cm⁻¹": 72, "highest_vibration_at_Γ_without_the_longitudinal_shift_in_cm⁻¹": 965}, "notes_on_the_results": {"notes": ["Optical vibrations at Γ in cm⁻¹, each with the element that has the largest share of its kinetic energy: 72 (80% W), 105 (×2, 69% W), 135 (×2, 84% Sr), 137 (×2, 83% O), 144 (71% Sr), 152 (×2, 57% Sr), 166 (93% Sr), 200 (100% O), 244 (100% O), 247 (×2, 93% O), 252 (90% O), 310 (×2, 90% O), 339 (99% O), 341 (100% O), 384 (97% O), 388 (×2, 95% O), 417 (98% O), 422 (100% O), 818 (90% O), 821 (×2, 88% O), 827 (×2, 88% O), 860 (87% O), 961 (100% O), 965 (100% O). In a polar crystal these are the transverse frequencies.", "Each element's frequency in cm⁻¹, if one of its atoms moved in every primitive cell, all in step, with the other atoms held, as a root mean square over sites and directions: Sr 140, W 311 and O 540. The root mean square of all the frequencies at Γ, with the three acoustic ones as zero, is 462 cm⁻¹."]}, "run_times": {"this_calculation": ["Our DFT code, HSEsol DFPT Γ-point phonons with their ground state (12 atoms, 32 k-points): 14 min on 16 vCPUs (Intel Xeon).", "Our DFT code, r²SCAN DFPT Γ-point phonons with their ground state, 2 runs (12 atoms): 14 s (75 k-points) and 30 s (32 k-points) on 16 vCPUs (Intel Xeon).", "Together these used 3.9 vCPU-hours."]}}